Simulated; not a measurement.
{"formula": "NaBa4Sb3O12", "space_group": "Im-3m", "property": "doping limits", "method": {"name": "r²SCAN supercells of the charged native defects, at one k-point, corrected for their size, and set against HSE06's band edges", "program": "VASP 6.6.1, with our DFT code for the band edges and the permittivity, and pydefect 0.10.1 for the correction", "known_error": "Where two crystals' limits differed by 0.75 eV or more, the one with the lower value had reached the higher measured carrier density in 26 of 26 p-type pairs, mostly against three oxides, and 36 of 47 n-type ones, and in wide gaps the limits can be too hopeful by 0.7 eV or more."}, "notes": ["A limit is the Fermi level at which the first of these native defects costs nothing, and says nothing of whether a dopant dissolves or is shallow.", "The remaining notes are on the crystal's structure and ground state.", "The gap in r²SCAN is typically 20 to 30% too narrow, by our tests."], "caution": "Some of these results are doubtful; see the notes after them.", "values": {"host_band_gap_eV": 3.58, "p_type_limit_above_valence_band_eV": 1.17, "n_type_limit_below_conduction_band_eV": -0.52, "growth_for_these_limits": "the best for each doping"}, "structure": {"cell": {"a": 8.3}, "sites": [["Na", "2a", 0, 0, 0], ["Ba", "8c", 0.25, 0.25, 0.25], ["Sb", "6b", 0, 0.5, 0.5], ["O", "12d", 0.25, 0, 0.5], ["O", "12e", 0.2724, 0, 0]], "relaxed_in": "r²SCAN", "starting_structure": "a measured one from the Crystallography Open Database"}, "ground_state": {"method": "r²SCAN", "program": "our DFT code", "energy_above_hull_meV_per_atom": 0, "magnetic_order": "none"}, "notes_on_the_results": {"notes": ["The limits are from vacancies of Na, Ba, Sb and O; interstitial Na, Ba, Sb and O; the antisites O on Na, O on Ba, O on Sb, Na on O, Ba on O, Ba on Na, Sb on O, Sb on Na, Sb on Ba, Na on Ba and Na on Sb. Net charges are in brackets, with any spin. With its electrons paired, each is taken at its usual charges, or, if it has none, at growing charges of both signs, up to one that is too great for it, and beyond 4 only as far as its ions' full charges lead. Unpaired electrons are tried where one of those states has a level for them. A listed state needn't be the defect's stable one anywhere in the gap, and at a high charge may include carriers that the host traps beside it. The supercell has 80 atoms, and its images lie 11.7 Å apart. There, at one mean-value k-point, away from Γ, VASP relaxed 140 defect structures with PBEsol, and then, with r²SCAN, each defect's best at each charge that it held. A relaxation stops, often at its first step in the second functional, once it is predicted to gain under 4 meV more in the first or 8 meV in the second, and that gain is counted. One that runs out of steps may have up to 50 meV left. The size correction (after Kumagai and Oba) uses a static permittivity of 23.", "Aligned by the mean electrostatic potential, HSE06's valence-band top lies 0.83 eV below r²SCAN's, and its conduction-band bottom 0.29 eV above r²SCAN's, whose gap is 2.46 eV with the supercell's settings. These values leave out spin–orbit coupling, which hardly changes the ground state's gap. The chemical potentials are bounded by the crystal's competing phases, calculated in our DFT code with r²SCAN at 0 K, and by O₂ at 1000 K and 1 bar, with free energies from CODATA and the NIST-JANAF tables. Any lower form of its own formula is ignored.", "p-type limit: 1.17 eV, counted from the valence-band top into the gap. With the Fermi level there, Sb on Na (4+) costs nothing. This is in the growth that favours p-type doping most, with chemical potentials, counted from the elements at 0 K, of −2.07 eV for Na, −5.01 eV for Ba, −4.03 eV for Sb and −1.10 eV for O, in equilibrium with O₂ gas at 1000 K and 1 bar, solid NaBa₃SbO₆ from the Materials Project and solid Na₃SbO₄ from the Materials Project.", "In that growth, with the Fermi level at the valence-band top, the formation energies, in the order in which the donors would pin it, are −4.69 eV for Sb on Na (4+), −2.08 eV for the O vacancy (2+), −2.83 eV for Sb on Na (3+, spin 1/2), −1.19 eV for Sb on Na (2+), −1.28 eV for Na on O (3+), −2.22 eV for Sb on O (6+, spin 1/2), −2.07 eV for Sb on O (7+), −0.94 eV for Ba on O (4+), −1.18 eV for Sb on O (5+), 0.36 eV for Sb on O (4+, spin 1/2), 1.21 eV for interstitial Sb (5+), 0.85 eV for Ba on O (3+, spin 1/2), 0.64 eV for Na on O (2+, spin 1/2), 1.99 eV for interstitial Sb (4+, spin 1/2), 0.55 eV for Ba on Na (+), 1.71 eV for Sb on O (3+), 2.03 eV for interstitial Sb (3+), 0.68 eV for interstitial Na (+), 0.75 eV for the O vacancy (+, spin 1/2), 3.29 eV for O on Na (3+), 2.33 eV for Ba on O (2+), 1.71 eV for Sb on Ba (+), 3.61 eV for O on Na (2+, spin 1/2), 3.74 eV for interstitial Ba (2+), 2.18 eV for Na on O (+), 4.90 eV for O on Sb (2+, spin 1/2), 5.07 eV for interstitial Sb (2+, spin 1/2), 5.53 eV for Sb on O (2+, spin 1/2), 4.39 eV for O on Na (+), 5.67 eV for O on Sb (+, spin 1) and 8.46 eV for Sb on O (+). Where a defect costs more at a greater charge, by these energies it never takes that charge with the Fermi level in the gap. Sb on Na (4+) has 6 O at 2.03 Å, where Na had 6 O at 2.26 Å.", "n-type limit: −0.52 eV, counted from the conduction-band bottom into the gap, and so inside the band. Only with the Fermi level there would the Na vacancy (−), the Ba vacancy (2−) and Na on Sb (4−) cost nothing. In a gap this wide, the error in that edge leaves it open whether n-type doping is hindered. This is in the growth that favours n-type doping most, with chemical potentials, counted from the elements at 0 K, of −1.99 eV for Na, −3.75 eV for Ba, −0.42 eV for Sb and −2.43 eV for O, in equilibrium with solid Ba₂Sb₂O₅ from the Materials Project.", "In that growth, with the Fermi level at the conduction-band bottom, the formation energies, in the order in which the acceptors would pin it, are 0.52 eV for the Na vacancy (−), 1.05 eV for the Ba vacancy (2−), 2.09 eV for Na on Sb (4−), 3.55 eV for the Sb vacancy (5−), 0.90 eV for Na on Ba (−), 2.82 eV for Na on Sb (3−, spin 1/2), 6.85 eV for O on Sb (5−), 2.78 eV for interstitial O (2−), 6.56 eV for O on Sb (4−, spin 1/2), 6.12 eV for O on Ba (3−, spin 1/2), 7.02 eV for O on Sb (3−, spin 1), 7.25 eV for O on Na (3−), 5.71 eV for O on Ba (2−), 6.27 eV for O on Na (2−, spin 1/2), 7.67 eV for O on Sb (2−, spin 3/2), 4.34 eV for interstitial O (−, spin 1/2), 5.15 eV for O on Na (−), 5.68 eV for Na on O (−), 6.77 eV for O on Ba (−, spin 1/2), 7.39 eV for Sb on O (−) and 10.45 eV for O on Sb (−). Where a defect costs more at a greater charge, by these energies it never takes that charge with the Fermi level in the gap. For the Sb vacancy (4−) and O on Ba (4−) there is only a rough estimate from PBEsol, by which each would pin the Fermi level later. Around the Na vacancy (−), its 6 nearest O (at first 2.26 Å away) move by under 0.05 Å on average.", "HSE06 often falls short in a gap this wide. DD-RSH-CAM, a hybrid whose exact exchange follows the crystal's screening in r²SCAN, puts the band edges 5.1 eV apart, by our DFT code and without spin–orbit coupling. In oxides that is often 0.5 eV or more too wide. With its edges in place of HSE06's, the same defects would give a p-type limit of 2.18 eV and an n-type limit of −0.06 eV. In our tests on four oxides and nitrides, published n-type limits lay within about 0.2 eV of DD-RSH-CAM's, and three p-type ones between the two hybrids'.", "O on Ba (2+), O on Ba (+), O on Sb (3+), Sb on Ba (3+), Sb on Ba (2+) and the Ba vacancy (−) are left out, since each doesn't hold that charge here, and takes electrons from the valence band or from distant atoms. O on Ba (5−), O on Sb (7−), O on Sb (6−), Na on O (3−), Na on O (2−), Ba on O (2−), Ba on O (−), Sb on O (3−) and Sb on O (2−) are left out, since each doesn't hold that charge here, and gives electrons to the conduction band or to distant atoms. Whether a defect holds a charge was tested only in PBEsol or r²SCAN, so a state that is left out might be held with the Fermi level between r²SCAN's band edge and HSE06's. The n-type limit lies beyond r²SCAN's own band edge, so such a state could pin the Fermi level sooner. One of the runs for O on Sb (+, spin 1) gave no usable energy, so a cheaper form may have been missed."]}, "run_times": {"this_property": ["Our DFT code, r²SCAN single point (20 atoms, 32 k-points): 13 s on 4 vCPUs (Intel Xeon).", "Our DFT code, HSE06 single point (20 atoms, 32 k-points): 36 s on 16 vCPUs (Intel Xeon).", "Our DFT code, r²SCAN single point with band energies (20 atoms, 4×4×4 k-mesh, bands at 4 k-points): 13 s on 4 vCPUs (Intel Xeon).", "Our DFT code, r²SCAN DFPT Γ-point phonons, permittivity and Born charges with their ground state (20 atoms, 4×4×4 k-mesh, further k-points of its own for the field's response): 60 s on 16 vCPUs (Intel Xeon).", "pydefect, finite-size charge corrections, 194 runs: 1 to 3 s each on 4 vCPUs, summing to 6.5 min.", "Our DFT code, r²SCAN DFPT permittivity and Born charges with their ground state (20 atoms, 4×4×4 k-mesh, further k-points of its own for the field's response): 15 s on 16 vCPUs (AMD EPYC).", "Our DFT code, RPA@r²SCAN dielectric matrix at one q-point with its ground state (20 atoms, 2 k-points, 1,193 empty bands, 150 eV screening cutoff): 39 s on 16 vCPUs (Intel Xeon).", "Our DFT code, DD-RSH-CAM single point (20 atoms, 32 k-points): 66 s on 16 vCPUs (Intel Xeon).", "Its runs, timed or not, include those on the perfect crystal, and any on an element, but not those behind its hull of competing phases."]}}